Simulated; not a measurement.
{"formula": "LaAu2Si2", "space_group": "I4/mmm", "property": "Raman spectrum", "method": {"name": "harmonic modes at Γ, from force constants by perturbation theory in r²SCAN", "program": "The DFT code, with our own scripts for the modes and their symmetries", "known_error": "In our tests on 8 metals, half of 23 measured Raman lines were met within 2.1%, but three were 13 to 15% off."}, "notes": ["Only a few kinds of bond are examined in naming a mode's motion, so it may also stretch others.", "The lines' areas aren't calculated.", "The k-points can move a metal's low modes far: in our tests a denser mesh raised one by half in one metal, and made a large imaginary one real in another.", "The values leave out spin–orbit coupling."], "caution": "Some of these results are doubtful; see the notes after them.", "values": {"lines_allowed_by_symmetry": 4, "strongest_line_cm-1": null, "strongest_line_percent_of_area": null, "strongest_line_efficiency_1e-9_per_cm_per_sr": null, "total_efficiency_1e-9_per_cm_per_sr": null, "lines": [{"frequency_cm-1": 56, "symmetry": "B1g", "kinetic_energy_and_motion": "Au 100%"}, {"frequency_cm-1": 61, "symmetry": "Eg", "kinetic_energy_and_motion": "Au 92%"}, {"frequency_cm-1": 262, "symmetry": "Eg", "kinetic_energy_and_motion": "Si 92%"}, {"frequency_cm-1": 416, "symmetry": "A1g", "kinetic_energy_and_motion": "Si 100%; stretches Si–Si"}], "optical_modes_by_where_symmetry_allows_them": {"Raman": "A1g + B1g + 2Eg", "infrared": "2A2u + 2Eu"}}, "structure": {"cell": {"a": 4.374, "c": 10.238}, "sites": [["La", "2a", 0, 0, 0], ["Au", "4d", 0, 0.5, 0.25], ["Si", "4e", 0, 0, 0.3844]], "relaxed_in": "r²SCAN", "starting_structure": "a measured one from the Crystallography Open Database"}, "ground_state": {"method": "r²SCAN", "program": "dft", "energy_above_hull_meV_per_atom": 0, "magnetic_order": "none"}, "notes_on_the_results": {"notes": ["In r²SCAN the crystal has no gap, so any laser would be in resonance.", "A separate calculation of its harmonic spectrum, by frozen waves, found no imaginary mode at its own wavevectors."]}, "run_times": {"this_property": ["r²SCAN DFPT Γ-point phonons with their ground state (5 atoms, 864 k-points): 2.2 min on 16 vCPUs (Intel Xeon)."]}}